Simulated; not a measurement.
{"step": "CH3CH2CHC* → CH3CHCHC* + H*", "face": "hexagonal MoSi₂(10-11)", "about": "Part of a network of reactions for the thermal atomic layer deposition of MoSi2 on itself. The slab was cut from the crystal at rev-vdW-DF2's lattice (a = 4.612, c = 6.600 Å), and is 6.8 Å thick, with its lowest 45% of atoms held and Si outermost. In rev-vdW-DF2 it had the lowest surface energy, by only 0.7%, of 24 endings of 6 low-index faces that aren't polar, each in its smallest cell, at chemical potentials midway between those of the film's equilibria with its two neighbouring solids. In rev-vdW-DF2's tests of this slab with Cl, CO and an adatom, a finer k-mesh than the energies' moved an energy of adsorption by up to 0.02 eV (1.5%), a wider cell (where the site was the same) by 0.02 eV (1.3%), and more held layers by 0.03 eV (2.0%), where the percentages are of those energies' mean size. The solid MoSi2 of a cycle's reactions is the usual form, against which this one's static energy is +0.028 eV an atom in rev-vdW-DF2. The film is taken to be this form of the crystal, though it may grow in another, or be amorphous.", "method": "Plane-wave PAW DFT in our DFT code. rev-vdW-DF2 made the structures and vibrations, from starts that learned potentials proposed, and r²SCAN+rVV10, optB88-vdW and RPBE are single points on those structures. optB88-vdW is close kin to rev-vdW-DF2, so their agreement shows little, and RPBE has no dispersion, so it binds large fragments too weakly. A star marks what is adsorbed. Each fragment is alone in its cell on a clean face, where a film that grows is crowded and rough. Energies are electronic, with no zero-point energy unless they say so. The slab is Mo18Si42, with its lowest 27 atoms held, in a cell of 1.07 nm² by 25 Å, with a dipole correction. Its k-mesh is 2×2 shifted for structures and 3×3 for energies, which are extrapolated from a Gaussian smearing of 0.2 eV. Each energy had a search for lower electronic states. rev-vdW-DF2's also tested for a magnet, and the other methods have spin only where it found one. Wavenumbers are with the slab held still, so by the reduced mass the stretch of a bond to one of its atoms is too low, by up to about half where that atom is much the lighter. Reactants and products are each at their lowest found, and apart, from runs that aren't among those timed here. Atoms count as bonded within 1.22 times the sum of their covalent radii plus 0.1 Å, and hollows of different stacking aren't told apart.", "search": "The learned potential PET-MAD began 18 scans and 40 guesses with the bonds half made, and refined the lowest, which it also tried at 24 other places. Another learned potential climbed from 32 copies of the lowest tops. DFT tried 3 of the lowest paths, and a lower one may exist. Moves between sites and conformers are taken to be faster than the step. One calculator jumped between all these structures, which is the likely cause of any warning on its trajectory's energy.", "known_errors": ["Against 15 barriers of small molecules on Ru, Rh, Ir and NiAl, derived from measurements (three are those of functionals that match molecular beams, one of them RPBE), the mean absolute error was 0.41 eV (46% of the mean size) in rev-vdW-DF2, 0.50 (55%) in r²SCAN+rVV10, 0.35 (39%) in optB88-vdW and 0.16 (18%) in RPBE. On average rev-vdW-DF2 put the 7 from the gas 0.56 eV (77%) too low, the 5 splittings on the surface 0.29 eV (31%) too low and the 3 recombinations 0.28 eV (22%) too high. In rev-vdW-DF2, 29 differences between them of over 0.2 eV (0.87 on average) were 58% off, and 86% had the right sign. So rev-vdW-DF2 missed our pass mark (0.2 eV and 25%, with differences under 50% off and 85% right in sign). RPBE met it. Trends between faces are barely tested. No measured case had a halogen, a precursor or a large ligand, or was on Mo or a silicide.", "A random 162 steps were searched again on PET-MAD alone, about three times as hard and from another seed. In rev-vdW-DF2 its top was over 0.1 eV lower (about 14% of a typical barrier) in 24, and that much higher in 11. Only 10 of the lower ones were converged saddles that lead to the products, and those were at most 0.5 eV lower.", "As a test of the program alone, VASP made r²SCAN+rVV10 single points on the same structures for 1099 steps of smaller fragments without spin. Its barriers differed from our DFT code's by a mean 0.004 eV (0.6% of their mean size), and by at most 0.03."], "outcome": "The top is a saddle that was converged on DFT's forces, with a negative curvature along its mode. DFT relaxations from its two sides gave the structures before and after it. Those could stop at 0.05 eV/Å, so either may be a shelf and no true minimum.", "top_above_the_reactants_eV": {"rev-vdW-DF2": 1.28, "r²SCAN+rVV10": 1.37, "optB88-vdW": 1.34, "RPBE": 1.56, "range": "0.28 eV, 20% of their mean size (0.09 eV without RPBE)"}, "reaction_energy_eV": {"rev-vdW-DF2": 0.17, "r²SCAN+rVV10": -0.02, "optB88-vdW": 0.26, "RPBE": 0.39, "range": "0.41 eV, 195% of their mean size (0.28 eV without RPBE)", "signs": "too near zero to tell"}, "rates": {"about": "By transition-state theory, at kT/h over the highest in free energy of the top and the two sides, with no tunnelling, diffusion or count of equivalent paths. Where two fragments meet, a constant is per site, and is to be multiplied by both coverages. The adsorbate's atoms vibrate harmonically on a rigid slab, with imaginary modes and those under 50 cm⁻¹ raised to that, which understates the entropy of what is loosely bound.", "°C": [200, 300, 400], "forward": {"rev-vdW-DF2_zero_point_change_to_the_top_eV": -0.23, "rev-vdW-DF2_prefactor_over_the_top_at_300_°C_per_s": "4.0e+12", "log10_rate_constant_per_s": {"rev-vdW-DF2": [1.3, 3.4, 4.8], "r²SCAN+rVV10": [0.4, 2.6, 4.2], "optB88-vdW": [0.7, 2.9, 4.4], "RPBE": [-1.6, 0.9, 2.7], "range": [2.9, 2.5, 2.1], "range_without_RPBE": [0.9, 0.8, 0.6]}}, "backward": {"rev-vdW-DF2_zero_point_change_to_the_top_eV": -0.09, "rev-vdW-DF2_prefactor_over_the_top_at_300_°C_per_s": "1.6e+13", "log10_rate_constant_per_s": {"rev-vdW-DF2": [2.2, 4.2, 5.6], "r²SCAN+rVV10": [-0.6, 1.8, 3.6], "optB88-vdW": [2.6, 4.5, 5.9], "RPBE": [1.6, 3.7, 5.2], "range": [3.2, 2.7, 2.3], "range_without_RPBE": [3.2, 2.7, 2.3]}}}, "in_rev-vdW-DF2": {"apart": {"CH3CH2CHC*": "C to 1 Mo and 2 Si; C to 1 Mo", "CH3CHCHC*": "C to 1 Mo and 3 Si; C to 1 Si", "H*": "H to 1 Mo and 1 Si"}, "along_the_path": {"before": {"eV_against_the_top_on_the_structures_mesh": -1.24, "parting_C4–H6_Å": 1.1, "bonded": "C to 1 Mo and 2 Si; C to 1 Mo"}, "top": {"eV_against_the_top_on_the_structures_mesh": 0.0, "parting_C4–H6_Å": 1.72, "bonded": "C to 1 Mo and 2 Si; C to 1 Mo; H to 1 Mo"}, "after": {"eV_against_the_top_on_the_structures_mesh": -0.59, "parting_C4–H6_Å": 3.46, "bonded": "C to 1 Mo and 2 Si; H to 1 Mo and 1 Si"}}, "at_the_top": {"bonds_to_the_slab_Å": {"C1–Si(s)": [1.9, 1.91], "C1–Mo(s)": [2.25], "C2–Mo(s)": [2.59], "H6–Mo(s)": [1.92]}, "own_bonds_Å": {"C1–C2": 1.42, "C2–C4": 1.42, "C4–C7": 1.49}, "bader_charge_e": -1.63, "bader_charges_e": {"C1": -1.49, "C2": -0.09, "C4": -0.04, "C7": 0.02}, "work_function_eV": {"clean": 5.07, "with_it": 4.42}, "d_band_centre_of_the_bonded_atoms_when_clean_eV": -0.19, "largest_move_of_a_slab_atom_Å": 0.28, "wavenumbers_cm-1": "897i 96 126 146 210 230 282 367 465 530 664 708 737 791 906 939 1084 1097 1173 1195 1275 1346 1394 1408 1443 2906 2948 2991 3008 3020", "structure_Å": "C1 0.00 0.00 0.57; C2 -0.92 -0.76 1.34; H3 -1.80 -0.28 1.79; C4 -0.65 -2.11 1.70; H5 0.41 -2.40 1.75; H6 -0.60 -2.95 0.20; C7 -1.56 -2.92 2.55; H8 -1.50 -4.00 2.30; H9 -2.61 -2.61 2.47; H10 -1.26 -2.84 3.61; Mo(s) -1.32 -0.45 -1.20; Si(s) 1.22 -0.95 -0.54; Si(s) -0.05 1.86 0.14; Mo(s) 0.14 -3.23 -1.55"}}, "run_times": ["a search for a fragment's poses with the learned potential PET-MAD (70 atoms): 653 s on 16 vCPUs (Intel Xeon).", "a search for a step's saddles with the learned potential PET-MAD (70 atoms): 791 s on 16 vCPUs (AMD EPYC).", "rev-vdW-DF2 search for a saddle and its ends in our DFT code, with the learned potential PET-MAD choosing the steps, 2 runs (70 atoms): 258 to 1,194 s each on 16 vCPUs (AMD EPYC, Intel Xeon).", "rev-vdW-DF2 relaxation of a slab in our DFT code (60 atoms): 35 s on 16 vCPUs (Intel Xeon).", "rev-vdW-DF2 single point on a slab in our DFT code, with a search for lower electronic states, 3 runs (60 to 70 atoms): 21 to 182 s each on 16 vCPUs (AMD EPYC, Intel Xeon).", "r²SCAN+rVV10 single point on a slab in our DFT code, with a search for lower electronic states, 2 runs (60 to 70 atoms): 94 to 121 s each on 16 vCPUs (Intel Xeon).", "optB88-vdW single point on a slab in our DFT code, with a search for lower electronic states, 2 runs (60 to 70 atoms): 38 to 43 s each on 16 vCPUs (Intel Xeon).", "RPBE single point on a slab in our DFT code, with a search for lower electronic states, 2 runs (60 to 70 atoms): 28 to 33 s each on 16 vCPUs (AMD EPYC, Intel Xeon).", "searches for saddles and their ends with a learned potential, and not DFT (70 atoms): 20 s on one shared H100.", "rev-vdW-DF2 force constants of an adsorbate by finite differences in our DFT code, 2 runs (70 atoms): 233 to 600 s each on 16 vCPUs (AMD EPYC)."]}